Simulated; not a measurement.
{"formula": "Au4Zn3", "space_group": "R-3", "property": "relaxed structure and formation energy", "method": {"name": "r²SCAN", "program": "dft", "known_error": "On alloys and other crystals with few anions or none in our tests, it missed measured formation enthalpies by 0.05 eV per atom and volumes by 1.5% on average. Its competing phases and elements may have used any of our builds. Put on one zero, their energies agreed within 0.13 meV per atom in nine of ten, but about one magnetic run in fifty ended in another state."}, "notes": ["A learned potential took the relaxation's first steps, and DFT finished it. No distortion of lower symmetry was looked for, except any that an order of spins or orbitals brings, so the crystal may be unstable against one.", "The values with spin–orbit coupling rest on a further run, with no atom moved. All the others leave it out.", "The hull is built from a list of measured and predicted phases of these elements, in the same method. Most of those were relaxed by a learned potential and then loosely by DFT, which in a few left the potential's cell as it was.", "In our tests the cohesive energies of 22 transition metals missed by 0.4 eV per atom on average, and a compound carries its elements' errors in proportion.", "The states at the Fermi level are averaged over about 0.1 eV.", "A label such as Au1 counts that element's sites, in the structure's order.", "The formation energy is relative to fcc Au and hcp Zn.", "Our list of phases has no other structure of this formula, so none was compared."], "values": {"formation_energy_eV_per_atom": -0.194, "energy_above_hull_meV_per_atom": 15, "cohesive_energy_eV_per_atom": 2.78, "band_gap_eV": 0.0, "states_at_fermi_level_per_eV_per_atom": 0.24, "unenhanced_sommerfeld_coefficient_mJ_per_K2_per_mol_of_atoms": 0.57, "density_g_per_cm3": 14.62, "volume_Å3_per_atom": 15.96, "magnetic_order": "none", "formation_energy_with_spin_orbit_eV_per_atom": -0.201, "band_gap_with_spin_orbit_eV": 0.0, "states_at_fermi_level_with_spin_orbit_per_eV_per_atom": 0.25, "dimensions_of_bonding": 3, "is_polar": false, "nearest_neighbours_Å": {"Au–Zn": 2.69, "Au–Au": 2.75}, "neighbours": {"Au1": "8 Au (2 at 2.75 and 6 at 2.93 Å) and 6 Zn at 3.03 Å", "Au2": "6 Zn at 2.72 Å and 2 Au at 2.75 Å", "Au3": "7 Zn at 2.69 to 2.79 Å and 4 Au (2 at 2.93 and 2 at 2.99 Å)", "Zn": "9 Au at 2.69 to 3.03 Å and 1 Zn at 3.04 Å"}, "lowest_mixture_of_other_formulas": [{"formula": "Au5Zn3", "space_group": "Ibam", "share_of_atoms": 0.571, "formation_energy_eV_per_atom": -0.192, "structure_is_from": "the Materials Project"}, {"formula": "AuZn", "space_group": "P2_13", "share_of_atoms": 0.429, "formation_energy_eV_per_atom": -0.232, "structure_is_by_analogy": true}], "energy_above_that_mixture_meV_per_atom": 15}, "structure": {"cell": {"a": 11.865, "c": 5.498}, "sites": [["Au", "3a", 0, 0, 0], ["Au", "3b", 0, 0, 0.5], ["Au", "18f", 0.051, 0.2526, 0.1848], ["Zn", "18f", 0.0501, 0.2316, 0.6908]], "relaxed_in": "r²SCAN", "before_relaxation": {"source": "a calculated one from the Alexandria database", "space_group": "R-3", "cell": {"a": 12.054, "c": 5.531}, "sites": [["Au", "3a", 0, 0, 0], ["Au", "3b", 0, 0, 0.5], ["Au", "18f", 0.0508, 0.2524, 0.1855], ["Zn", "18f", 0.0498, 0.2313, 0.691]]}}, "notes_on_the_results": {"notes": ["The AuZn in the mixture lies 10 meV per atom below a measured form, which is in space group Pm-3m (COD 1510322).", "The relaxed crystal is itself among the listed phases, one from Alexandria.", "No lower state came from starting with parallel spins.", "Its electrons could fill whole bands, but these overlap the next by at least 1.52 eV."]}, "run_times": {"relaxation_and_ground_state": ["The learned potential PET-MAD, first guess at the structure, which DFT may not use (14 atoms): 13 s on 4 vCPUs (AMD EPYC).", "r²SCAN single point, 5 runs (14 atoms): from 9 s (135 k-points, light settings) to 44 s (490 k-points) on 4 vCPUs, summing to 93 s.", "r²SCAN relaxation, 2 runs (14 atoms, 5 steps): 31 s (175 k-points) and 73 s (490 k-points) on 4 vCPUs (Intel Xeon).", "r²SCAN single point with band energies (14 atoms, 250 k-points, bands at 192 k-points): 13 s on 16 vCPUs (AMD EPYC).", "r²SCAN single point with density of states (14 atoms, 112 k-points, 896-point k-mesh for the density of states): 38 s on 4 vCPUs (Intel Xeon 6975P-C).", "r²SCAN+SOC single point with density of states (14 atoms, 112 k-points, 896-point k-mesh for the density of states): 49 s on 16 vCPUs (AMD EPYC).", "Together these used 33 vCPU-minutes."]}}